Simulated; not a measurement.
{"formula": "NdBO3", "space_group": "Pnma", "property": "effective masses", "method": {"name": "r²SCAN without spin–orbit coupling or phonons, as the bare bands' conductivity masses, averaged over each edge's carriers at 300 K", "program": "Our DFT code and BoltzTraP2 26.3.1", "known_error": "We have no test with 4f electrons in the core, and in our tests against HSE06 with spin–orbit coupling, r²SCAN's mean masses were 8% off for the electrons of 12 semiconductors and 13% off for the holes of nine, which were mostly too light."}, "notes": ["A carrier's mass is the harmonic mean over directions.", "The distance to the next band is the least at one k-point, among the states within 0.1 eV of the edge.", "Real 4f levels, which are left out, can lie within the gap, and then take the place of a band edge.", "Coordinates of k are in the reciprocal axes of the conventional cell.", "The remaining notes are on the crystal's structure and ground state.", "Nd is calculated as trivalent, with its 4f electrons held in the core, so their moment and levels are left out. Its PAW file is pslibrary's, regenerated with an added f projector that was set by agreement with VASP.", "The gap in r²SCAN is usually too narrow, but the 4f levels that are left out, above all Pr's and Tb's, can really lie inside a wide gap, and make the real one narrower still."], "values": {"electron_mass_mₑ": 1.8, "electron_masses_by_direction_mₑ": {"along a": 1.1, "along b": 2.0, "along c": 5.3}, "electron_density_of_states_mass_mₑ": 3.5, "effective_density_of_conduction_states_at_300_K_per_cm3": 1.6e+20, "conduction_bottom_at": "near k = (0.3, 0, 0)", "distance_to_the_next_conduction_band_eV": 0.04, "hole_mass_mₑ": 1.3, "hole_masses_by_direction_mₑ": {"along b": 0.79, "along c": 0.96, "along a": 22}, "hole_density_of_states_mass_mₑ": 3.5, "effective_density_of_valence_states_at_300_K_per_cm3": 1.6e+20, "valence_top_at": "near k = (0.3, 0, 0)", "distance_to_the_next_valence_band_eV": 0.0}, "structure": {"cell": {"a": 5.744, "b": 5.048, "c": 8.1}, "sites": [["Nd", "4c", 0.2422, 0.25, 0.0848], ["B", "4c", 0.0832, 0.25, 0.7377], ["O", "4c", 0.099, 0.25, 0.5696], ["O", "8d", 0.0876, 0.0157, 0.8235]], "relaxed_in": "r²SCAN", "starting_structure": "a measured one from the Crystallography Open Database"}, "ground_state": {"method": "r²SCAN", "program": "our DFT code", "energy_above_hull_meV_per_atom": 0, "magnetic_order_without_4f_moments": "none"}, "run_times": {"this_property": ["Our DFT code, r²SCAN single point with band energies, 6 runs (20 atoms, 36 k-points): from 8 s (bands at 105 k-points) to 15 s (bands at 249 k-points) on 16 vCPUs (AMD EPYC), summing to 71 s.", "Our DFT code, r²SCAN single point with band energies (20 atoms, 36 k-points, bands at 2 k-points): 11 s on 4 vCPUs (AMD EPYC).", "BoltzTraP2, band interpolation and Boltzmann transport (20 atoms, 6 bands, 605 irreducible k-points): 18 s on 4 vCPUs (Intel Xeon).", "Together these used 21 vCPU-minutes."]}}